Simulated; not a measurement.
{"formula": "Y2Cu2Au", "space_group": "P4/mbm", "property": "Mössbauer parameters", "of": {"nucleus": "197Au"}, "method": {"name": "r²SCAN", "program": "dft", "known_error": "Those of linear gold(I) were 11 to 38% too small, and those of square-planar gold(III) up to 1.9 mm/s off, most of all where the measured one is near zero."}, "notes": ["Spin–orbit coupling is left out, which can move the gradients at and beside Au. In our tests it moved some heavy elements' by next to nothing, and Bi's in Bi₂Se₃ by over half.", "The line was fitted to shifts from −1.47 to +2.45 mm/s, so one outside that range may be further off."], "values": {"sites": {"Au": {"isomer_shift_mm_per_s": null, "quadrupole_splitting_mm_per_s": 2.6, "Vzz_1e21_V_per_m2": 24.5, "asymmetry": 0, "Vzz_axis": "along c"}}}, "structure": {"cell": {"a": 7.291, "c": 3.729}, "sites": [["Y", "4g", 0.1822, 0.6822, 0], ["Cu", "4h", 0.3831, 0.8831, 0.5], ["Au", "2b", 0, 0, 0.5]], "relaxed_in": "r²SCAN", "starting_structure": "a calculated one from the Alexandria database"}, "ground_state": {"method": "r²SCAN", "program": "dft", "energy_above_hull_meV_per_atom": 85, "magnetic_order": "none"}, "notes_on_the_results": {"notes": ["The parameters are for atoms at rest. Velocities are for the γ ray of 77.3 keV. The splitting has the sign of eQVzz, for the ground level's tabulated quadrupole moment Q of +547 mb (Stone, IAEA, INDC(NDS)-0833, 2021).", "At Au the isomer shift comes out as +4.03 mm/s.", "By Löwdin's projections in the DFT code, Au's d orbitals hold 9.64 electrons, and dxy + dx²−y² − (dxz + dyz)/2 − dz² is −0.03, with z along the axis of Vzz. These counts move charge from anions to cations, so they compare only between sites with like neighbours, and to about 0.03 electron. A positive imbalance makes Vzz more positive, but uneven p orbitals, which aren't counted, often outweigh it.", "The isomer shift is against a source in Pt, from the density at the nucleus by a straight line that is fitted to the measured shifts of 12 sites. It misses those by nearly a fifth of their range, so the shift isn't given as a value."]}, "run_times": {"this_property": ["r²SCAN single point with electric field gradients (10 atoms, 1,920 k-points): 2.4 min on 4 vCPUs (Intel Xeon).", "r²SCAN single point with electric field gradients on a coarser k-mesh as a check (10 atoms, 980 k-points): 53 s on 4 vCPUs (Intel Xeon).", "r²SCAN single point (10 atoms, 448 k-points): 26 s on 4 vCPUs (AMD EPYC).", "Together these used 15 vCPU-minutes."]}}